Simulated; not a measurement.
{"formula": "MgZn3S4", "space_group": "P-43m", "property": "point defect", "of": {"defect": "Al on Zn's site"}, "method": {"name": "DD-RSH-CAM supercell at one k-point, with the atoms held where r²SCAN left them after a search in PBEsol, and corrected for its size", "program": "VASP 6.6.1, with our DFT code for the band gap and the permittivities, and pydefect 0.10.1 for the correction", "known_error": "Seventeen donors' levels were 0.19 eV from measured ones on average, but the six deeper than 0.1 eV were 0.4 off and the worst 1.7."}, "notes": ["VASP then ran DD-RSH-CAM on four of the defect's structures and on the perfect cell, with the atoms held. Those are the states that were stable in r²SCAN or might become so, and the hybrid hasn't tested any other charge. The valence-band top is the perfect cell's highest level, moved by r²SCAN's step from its k-point to the true top, and the gap of 4.4 eV is DD-RSH-CAM's by our DFT code. DD-RSH-CAM's share of exact exchange falls from 100% at short range to 20% at long range, which is the inverse of the crystal's electronic permittivity, and is half way between at 0.4 Å.", "Only the nearest neighbours are listed, so longer bonds may be left out.", "The remaining notes are on the crystal's structure and ground state.", "The gap in r²SCAN is typically 20 to 30% too narrow, by our tests."], "caution": "Some of these results are doubtful; see the notes after them.", "structure": {"cell": {"a": 5.458}, "sites": [["Mg", "1a", 0, 0, 0], ["Zn", "3c", 0, 0.5, 0.5], ["S", "4e", 0.2562, 0.2562, 0.2562]], "relaxed_in": "r²SCAN", "starting_structure": "a calculated one from the Materials Project"}, "values": {"host_band_gap_eV": 4.37, "stable_charges": [1, 0, -1], "transition_levels": [{"charges": "+1/0", "above_valence_band_eV": 4.32, "below_conduction_band_eV": 0.05, "kind": "shallow donor"}, {"charges": "0/-1", "above_valence_band_eV": 4.34, "below_conduction_band_eV": 0.03}]}, "ground_state": {"method": "r²SCAN", "program": "our DFT code", "energy_above_hull_meV_per_atom": 19, "magnetic_order": "none"}, "notes_on_the_results": {"notes": ["Charges from +1 to −3 were calculated, in a supercell of 48 atoms whose images lie 9.5 Å apart. There, at one mean-value k-point, away from Γ, VASP relaxed 15 defect structures with PBEsol, and then, with r²SCAN, the best at each charge that the defect held. A relaxation stops, often at its first step in the second functional, once it is predicted to gain under 4 meV more in the first or 8 meV in the second, and that gain is counted. One that runs out of steps may have up to 50 meV left. The size correction (after Kumagai and Oba) uses a static permittivity of 8.0.", "As the Fermi level rises through the gap, the defect's charge goes from +1 to 0, then −1. (+1/0) is shallow: no deeper state of its electron was found, and a hydrogen-like model with a calculated band mass of 0.22 free-electron masses binds it by roughly 0.048 eV. (0/−1) lies 4.34 eV above the valence-band top and 0.03 eV below the conduction-band bottom.", "Counting from the valence-band top, the study from r²SCAN's energies, in HSE06's gap of 3.6 eV, has (+1/0) shallow, about 0.048 eV from the conduction-band bottom by a hydrogen-like model.", "At a charge of +1, it has 4 S at 2.27 Å, where Zn had 4 S at 2.34 Å. At a charge of −1, it has 4 S at 2.34 to 2.68 Å and 1 Zn at 2.46 Å, where Zn had 4 S at 2.34 Å, and lies 0.6 Å off the site, and one Zn atom has moved 1.2 Å towards the defect's site.", "A shallow level's depth isn't the hybrid's own, since the model takes its mass and permittivity from the study in r²SCAN. The level (0/−1) lies so near the conduction-band bottom that the charge −1 may not be stable."]}, "run_times": {"this_property": ["Our DFT code, r²SCAN DFPT permittivity and Born charges with their ground state (8 atoms, 5×5×5 k-mesh, further k-points of its own for the field's response): 17 s on 4 vCPUs (AMD EPYC).", "Our DFT code, RPA@r²SCAN dielectric matrix at one q-point with its ground state (8 atoms, 4 k-points, 678 empty bands, 150 eV screening cutoff): 6 s on 16 vCPUs (AMD EPYC).", "Our DFT code, DD-RSH-CAM single point (8 atoms, 54 k-points): 16 s on 16 vCPUs (AMD EPYC).", "Our DFT code, DD-RSH-CAM's screened stand-in single point with band energies (8 atoms, 54 k-points, bands at 1 k-point): 13 s on 16 vCPUs (AMD EPYC).", "Our DFT code, r²SCAN single point (8 atoms, 54 k-points): 6 s on 4 vCPUs (AMD EPYC).", "Our DFT code, HSE06 single point with band energies (8 atoms, 54 k-points, bands at 1 k-point): 13 s on 16 vCPUs (AMD EPYC).", "Our DFT code, r²SCAN single point with band energies (8 atoms, 108 k-points, bands at 4 k-points): 4 s on 4 vCPUs (AMD EPYC).", "Our DFT code, r²SCAN DFPT Γ-point phonons, permittivity and Born charges with their ground state (8 atoms, 5×5×5 k-mesh, further k-points of its own for the field's response): 27 s on 16 vCPUs (Intel Xeon).", "pydefect, finite-size charge corrections, 23 runs: 2 to 3 s each on 4 vCPUs (Intel Xeon), summing to 50 s.", "Its runs, timed or not, include those on the perfect crystal, and the semilocal search for the defect's structures."]}}